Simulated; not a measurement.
{"material": "amorphous Sc₀.₆Y₀.₄O₁.₅ on GaN", "family": "amorphous insulators on GaN and silicon carbide", "design": {"channel": "GaN", "host": "Sc", "guest": "Y", "share": 0.4, "nitrogen": 0}, "what": "one cell of amorphous Sc₀.₆Y₀.₄O₁.₅", "formula": "Sc24Y16O60", "method": "Quenched from the melt with the learned potential PET-MAD, which also gave the vibrations, and relaxed with its cell in r²SCAN (our DFT code). The gap with vibrations is from one snapshot, so its difference from the gap at rest is noisy. A gap is at Γ. It passes over one filled level for every 20 anions, and up to as many empty ones that are spread over fewer than ten atoms. The optical permittivity is from r²SCAN in VASP.", "check_against_measurements": {"summary": "Barriers for holes were compared with 18 photoemission values from three groups, mostly of simple oxides on GaN. A change of insulator within one group's values was 0.63 eV off, against 1.03 eV for predicting no change, but among the metal oxides alone it was hardly better than predicting no change. Barriers for electrons failed the same check (1.6 eV off, no better than no change), and oxynitrides, the interface's own dipole and the other properties are unchecked.", "properties": {"barrier for holes": {"bar": "missed, with an error in a change of 0.63 eV, where 0.5 was allowed and predicting no change gives 1.03", "least_change_taken_as_resolved": "0.65 eV"}}, "failed": {"barrier for electrons": "an error in a change of 1.63 eV, against a bar of 0.50 and 1.60 for predicting no change"}}, "known_limit": "Against 12 measured cases on GaN and SiC, ten of this method's conduction edges were within about 0.8 eV, as often high as low. MgO's was about 3 eV too low, and that of an oxide of Al and Ti 1.5 eV too high. So a change in the barrier for electrons between insulators was no better than predicting none.", "caveats": ["By our own rule, a cell is partly crystallised if its cations' strongest Bragg peak is over half a perfect crystal's. Glassy ones have 0.15 to 0.4 of it, and some lie between.", "The hybrid's gaps of these glasses can miss those of real films by about 2 eV either way. Silica's is 9.9 eV against a measured 8.9 (Afanas'ev and Stesmans, 2000), and MgO's barriers on GaN are 2.3 eV for holes and 0.1 for electrons, against a measured 1.2 and 2.8 (Supardan and colleagues, 2019)."], "quench_ps": 14.4, "partly_crystallised": false, "density_g_cm3": 4.41, "optical_permittivity_zz": 4.105, "gap_ev": {"r2scan": 4.414, "hse06": 5.528, "dielectric_dependent_pbe0": 6.219, "dielectric_dependent_pbe0_with_vibrations": 5.708}, "cations": {"Sc": {"anions_around": 5.75, "median_bond_angstrom": 2.103}, "Y": {"anions_around": 6.75, "median_bond_angstrom": 2.333}}, "largest_force_left_ev_angstrom": 0.032, "structure_from_learned_potential": {"lattice_angstrom": [[10.937, 0.0, 0.0], [0.0, 10.937, 0.0], [0.0, 0.0, 10.937]], "sites_fractional": [["Y", 0.4107, 0.5751, 0.7749], ["Y", 0.7428, 0.9315, 0.0665], ["O", 0.7968, 0.7851, 0.508], ["Sc", 0.5265, 0.2855, 0.2752], ["Sc", 0.9271, 0.7141, 0.2174], ["O", 0.1684, 0.2455, 0.4872], ["Y", 0.5899, 0.528, 0.5207], ["Sc", 0.7069, 0.6588, 0.9526], ["O", 0.416, 0.2568, 0.4264], ["O", 0.3241, 0.7476, 0.1604], ["Y", 0.2048, 0.6223, 0.5374], ["O", 0.0318, 0.7352, 0.3726], ["Y", 0.7478, 0.4239, 0.7605], ["Sc", 0.7392, 0.2191, 0.0073], ["O", 0.9517, 0.434, 0.7976], ["O", 0.3581, 0.9235, 0.9476], ["O", 0.131, 0.9914, 0.4517], ["Y", 0.3787, 0.5931, 0.2798], ["O", 0.9649, 0.4504, 0.4284], ["O", 0.9604, 0.5002, 0.1695], ["Sc", 0.631, 0.2378, 0.5403], ["Sc", 0.7083, 0.9597, 0.569], ["Y", 0.9881, 0.8847, 0.5462], ["O", 0.7913, 0.2836, 0.6162], ["O", 0.099, 0.9429, 0.7213], ["O", 0.6412, 0.3842, 0.3985], ["O", 0.4328, 0.4105, 0.1714], ["O", 0.2982, 0.7361, 0.4098], ["Sc", 0.2045, 0.6574, 0.0344], ["O", 0.8318, 0.7515, 0.0584], ["Y", 0.5402, 0.9805, 0.811], ["O", 0.2014, 0.2158, 0.9674], ["Sc", 0.4633, 0.7834, 0.0398], ["O", 0.6416, 0.1399, 0.3536], ["Sc", 0.8985, 0.6191, 0.4783], ["Sc", 0.7484, 0.7326, 0.6934], ["Y", 0.2066, 0.0884, 0.6308], ["Y", 0.9108, 0.0681, 0.7985], ["O", 0.7678, 0.4869, 0.9781], ["Sc", 0.2558, 0.8456, 0.8001], ["O", 0.301, 0.2638, 0.7066], ["O", 0.0207, 0.6815, 0.6097], ["Y", 0.1923, 0.8555, 0.2872], ["Sc", 0.9758, 0.8047, 0.949], ["Sc", 0.8139, 0.0784, 0.319], ["Sc", 0.515, 0.0086, 0.2936], ["O", 0.8698, 0.6851, 0.8329], ["O", 0.5568, 0.3617, 0.6559], ["O", 0.618, 0.5982, 0.787], ["O", 0.2178, 0.5271, 0.1646], ["O", 0.9668, 0.984, 0.9693], ["O", 0.1186, 0.724, 0.8728], ["O", 0.1593, 0.2868, 0.2001], ["O", 0.5769, 0.879, 0.1798], ["O", 0.6296, 0.3197, 0.8933], ["O", 0.1343, 0.4689, 0.9498], ["O", 0.616, 0.8306, 0.9331], ["Sc", 0.9453, 0.4408, 0.9899], ["Sc", 0.2659, 0.3771, 0.0614], ["O", 0.561, 0.6192, 0.0663], ["O", 0.1793, 0.4858, 0.6946], ["Y", 0.8061, 0.4129, 0.2775], ["O", 0.3489, 0.6901, 0.9203], ["O", 0.8645, 0.0541, 0.4993], ["O", 0.402, 0.4168, 0.9158], ["O", 0.5932, 0.8325, 0.6626], ["Y", 0.2534, 0.147, 0.3311], ["Y", 0.4252, 0.8446, 0.531], ["O", 0.4241, 0.1419, 0.1878], ["O", 0.2413, 0.4792, 0.4011], ["O", 0.9179, 0.2594, 0.9738], ["O", 0.7946, 0.6197, 0.318], ["O", 0.5961, 0.9108, 0.4293], ["O", 0.3591, 0.9672, 0.6883], ["O", 0.6663, 0.3271, 0.149], ["O", 0.6045, 0.0912, 0.6459], ["O", 0.0451, 0.1983, 0.7094], ["O", 0.8356, 0.9108, 0.7051], ["Sc", 0.5628, 0.4385, 0.0332], ["Sc", 0.1026, 0.4373, 0.287], ["O", 0.3603, 0.9749, 0.3771], ["O", 0.313, 0.7298, 0.6728], ["O", 0.7715, 0.5636, 0.6034], ["O", 0.9159, 0.2347, 0.3155], ["Sc", 0.0356, 0.5926, 0.7682], ["O", 0.8134, 0.1043, 0.1369], ["Sc", 0.3282, 0.0854, 0.0291], ["Sc", 0.4669, 0.2784, 0.8053], ["Y", 0.031, 0.1431, 0.099], ["Sc", 0.1414, 0.3338, 0.7998], ["O", 0.8257, 0.8865, 0.2638], ["O", 0.1847, 0.0311, 0.1699], ["O", 0.7246, 0.0673, 0.9044], ["O", 0.4588, 0.1366, 0.9116], ["Sc", 0.6812, 0.7767, 0.3368], ["O", 0.3988, 0.5267, 0.5745], ["O", 0.5419, 0.6634, 0.3854], ["Y", 0.9624, 0.2563, 0.5172], ["Sc", 0.3134, 0.3591, 0.5393], ["O", 0.0724, 0.7663, 0.1118]]}, "structure_after_r2scan": {"lattice_angstrom": [[10.727, -0.131, -0.139], [-0.131, 11.121, -0.077], [-0.139, -0.077, 10.929]], "sites_fractional": [["Y", 0.4029, 0.5713, 0.7737], ["Y", 0.751, 0.9325, 0.0708], ["O", 0.7964, 0.7878, 0.5063], ["Sc", 0.5238, 0.284, 0.2705], ["Sc", 0.9331, 0.6813, 0.2092], ["O", 0.1704, 0.2429, 0.4884], ["Y", 0.5892, 0.5336, 0.5217], ["Sc", 0.7051, 0.662, 0.9497], ["O", 0.4207, 0.2458, 0.4298], ["O", 0.3275, 0.742, 0.1588], ["Y", 0.2034, 0.6137, 0.5329], ["O", 0.0257, 0.7345, 0.3671], ["Y", 0.7424, 0.4285, 0.7567], ["Sc", 0.7352, 0.2144, 0.0058], ["O", 0.9485, 0.4363, 0.7969], ["O", 0.3605, 0.9219, 0.9455], ["O", 0.137, 0.9902, 0.4546], ["Y", 0.3816, 0.5925, 0.28], ["O", 0.9744, 0.4604, 0.4347], ["O", 0.9576, 0.4948, 0.1722], ["Sc", 0.6168, 0.2387, 0.5358], ["Sc", 0.7089, 0.967, 0.5712], ["Y", 0.9893, 0.8869, 0.5436], ["O", 0.7821, 0.3003, 0.6025], ["O", 0.0986, 0.9476, 0.7261], ["O", 0.6298, 0.3921, 0.3947], ["O", 0.4343, 0.4102, 0.1705], ["O", 0.2928, 0.7293, 0.4058], ["Sc", 0.2077, 0.6485, 0.032], ["O", 0.8328, 0.7511, 0.066], ["Y", 0.5413, 0.9808, 0.812], ["O", 0.2001, 0.2133, 0.968], ["Sc", 0.4656, 0.784, 0.0384], ["O", 0.6433, 0.1462, 0.3529], ["Sc", 0.8989, 0.6239, 0.4766], ["Sc", 0.7469, 0.7392, 0.6923], ["Y", 0.2071, 0.0904, 0.6351], ["Y", 0.9166, 0.064, 0.8024], ["O", 0.767, 0.4936, 0.9753], ["Sc", 0.2556, 0.8434, 0.7958], ["O", 0.2974, 0.2673, 0.7088], ["O", 0.0252, 0.6888, 0.6089], ["Y", 0.1914, 0.8486, 0.2809], ["Sc", 0.9781, 0.8022, 0.9541], ["Sc", 0.8174, 0.0857, 0.3238], ["Sc", 0.5174, 0.0078, 0.2906], ["O", 0.8682, 0.6894, 0.8343], ["O", 0.5417, 0.3606, 0.6521], ["O", 0.6141, 0.5991, 0.7799], ["O", 0.2156, 0.5218, 0.1679], ["O", 0.9645, 0.9788, 0.9747], ["O", 0.1182, 0.7224, 0.8726], ["O", 0.1634, 0.2798, 0.2022], ["O", 0.5761, 0.8829, 0.1749], ["O", 0.6326, 0.3211, 0.8913], ["O", 0.1352, 0.4651, 0.9535], ["O", 0.6201, 0.8299, 0.9312], ["Sc", 0.9426, 0.437, 0.9879], ["Sc", 0.2671, 0.3734, 0.0664], ["O", 0.5614, 0.6195, 0.064], ["O", 0.1789, 0.4901, 0.7005], ["Y", 0.8033, 0.4093, 0.2864], ["O", 0.3492, 0.6887, 0.9174], ["O", 0.8699, 0.0613, 0.5066], ["O", 0.4015, 0.4146, 0.9172], ["O", 0.5935, 0.8386, 0.661], ["Y", 0.2516, 0.1367, 0.3345], ["Y", 0.4239, 0.8428, 0.5262], ["O", 0.4227, 0.1394, 0.187], ["O", 0.2494, 0.4692, 0.3997], ["O", 0.9158, 0.2595, 0.9714], ["O", 0.7903, 0.6167, 0.3166], ["O", 0.5975, 0.9161, 0.4284], ["O", 0.3586, 0.9666, 0.6856], ["O", 0.6673, 0.3256, 0.1476], ["O", 0.6064, 0.0953, 0.6467], ["O", 0.0424, 0.2005, 0.7125], ["O", 0.8375, 0.911, 0.7048], ["Sc", 0.567, 0.4406, 0.0325], ["Sc", 0.104, 0.4243, 0.2912], ["O", 0.3598, 0.9665, 0.367], ["O", 0.3122, 0.7292, 0.669], ["O", 0.776, 0.5705, 0.6051], ["O", 0.9209, 0.2458, 0.3235], ["Sc", 0.0303, 0.5969, 0.764], ["O", 0.8182, 0.1106, 0.1391], ["Sc", 0.3269, 0.0825, 0.0273], ["Sc", 0.465, 0.2775, 0.8082], ["Y", 0.0317, 0.1431, 0.0978], ["Sc", 0.1415, 0.3383, 0.8019], ["O", 0.8193, 0.9055, 0.2722], ["O", 0.1806, 0.0261, 0.1678], ["O", 0.7256, 0.0642, 0.904], ["O", 0.4593, 0.1365, 0.9128], ["Sc", 0.6886, 0.7834, 0.3403], ["O", 0.3966, 0.5289, 0.5733], ["O", 0.5425, 0.6728, 0.3947], ["Y", 0.9626, 0.2653, 0.5267], ["Sc", 0.3231, 0.3543, 0.5395], ["O", 0.0761, 0.753, 0.111]]}, "run_times": ["r²SCAN and HSE06 on the channel's crystal in our DFT code (4 atoms): 11 s on 16 vCPUs (Intel Xeon).", "melt, quench and vibrations of the glass with PET-MAD, 6 runs (100 atoms): 2,386 to 2,491 s each on 4 vCPUs (AMD EPYC).", "r²SCAN relaxation of the glass in our DFT code, 6 runs (100 atoms): 140 to 402 s each on 16 vCPUs (AMD EPYC, Intel Xeon).", "levels of the glass in our DFT code, once with HSE06 and twice with dielectric-dependent PBE0, 6 runs (100 atoms): 221 to 456 s each on 16 vCPUs (AMD EPYC, Intel Xeon).", "melt and quench of the insulator on the channel with PET-MAD, 10 runs (282 atoms): 940 to 3,531 s each on 16 vCPUs (AMD EPYC, Intel Xeon).", "r²SCAN relaxation of the stack in our DFT code, 10 runs (372 atoms): 369 to 1,076 s each on 16 vCPUs (AMD EPYC, Intel Xeon)."]}